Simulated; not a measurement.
{"material": "amorphous SiO₂/largely crystalline HfO₂ with an oxide layer of 50% B and 50% Sc, at 10.9×10¹⁴ cations/cm²", "family": "thinner and thicker dipole layers between amorphous silica and largely crystalline hafnia", "design": {"dopant": "Sc", "codopant": "B", "share": 50, "cations": 12}, "added_cations_1e14_per_cm2": {"B": 5.44, "Sc": 5.44}, "method": "Learned potentials made this structure. NEP89 quenched the two films, and PET-MAD relaxed them, and then, with every mass set to 25 u, melted the middle of the stack at 5000 K, held it at 3200 K for 4.5 ps, cooled it to 1400 K in 9 ps and then to 100 K, and relaxed it. r²SCAN at 500 eV (PAW, Γ point, dipole correction) then relaxed it for up to 12 steps, towards 0.12 eV/Å. Atoms tagged 0 stayed where the potentials put them, and those tagged 2 moved as one body. The undoped stacks' and crystalline oxides' values were calculated beforehand in the DFT code, with the same PAW files. A threshold shift is the vacuum step of a blank, which is the same stack with a layer of HfO₂, less this stack's. The blank's layer has as many cations as this one. What HSE06 adds to the blank is taken from a blank with eight. No cell was tested for whether bonds still join the silica to the hafnia.", "check_against_measurements": "At this dose the method failed its check. With La, Al and Y, mean shifts from the blank were 0.37 V off, where predicting no shift gives 0.29, though the three came out in the measured order. From the stack with no layer, which wasn't the check's zero, they were 0.20 V off. The measured values were interpolated or scaled from other doses, and the other elements and quantities are unchecked at this one. No measured shift was compared for B. Measured with Sc alone, in other stacks: −0.05 V for a whole film of its oxide, with fixed charge taken out (Adachi et al., ECS Transactions 11(4), 157, 2007).", "limits": "There is no silicon channel, gate metal or fixed charge, and the layer was put at the interface by hand. The potentials have no explicit long-range electrostatics. PET-MAD's energies favour large dipoles more than r²SCAN's do, so it probably exaggerates differences between layers. The slab's free faces can set its gap. The melt's height is fixed by an assumed volume for each oxide, which the added thickness mostly repeats.", "note": "This is one small glass. Its step scatters from glass to glass by 0.6 to 1.2 V, depending on the layer, so only the mean of many is a prediction. A state's shares are as the DFT code divides it among the atoms, and another division would give other shares.", "zero_of_the_shifts": "The blank only adds HfO₂ to HfO₂, which should shift nothing, yet its vacuum step lies 0.41 ± 0.05 V from that of the stack with no layer, for an unknown cause. So the zero of these shifts is unsure by about that much, and those from the blank were mostly more negative than the measured ones. This layer's mean shift is negative from the blank and positive from the stack with no layer, so the calculation doesn't show which way it moves a threshold.", "threshold_shift_of_all_cells_V": {"mean": -0.246, "standard_error": 0.081, "cells": 127, "mean_from_the_stack_with_no_layer": 0.161}, "r2SCAN": {"vacuum_step_hafnia_less_silica_eV": -1.175, "slab_gap_eV": 3.738, "highest_filled_state_shares": {"O": 0.96, "Si": 0.0, "Hf": 0.04, "B": 0.0, "Sc": 0.0}, "lowest_empty_state_shares": {"O": 0.31, "Si": 0.0, "Hf": 0.15, "B": 0.02, "Sc": 0.52}, "threshold_shift_V": -0.629, "largest_force_left_eV_per_angstrom": 0.069, "dopants": {"B": {"effective_coordination_number": 3.1, "oxygen_bond_angstrom": 1.383, "share_of_its_oxygens_on_Si": 0.11, "share_of_its_oxygens_on_Hf": 0.72}, "Sc": {"effective_coordination_number": 4.8, "oxygen_bond_angstrom": 2.067, "share_of_its_oxygens_on_Si": 0.5, "share_of_its_oxygens_on_Hf": 0.45}}, "Si_O_Si_bridges": 41, "oxygens_on_one_Si": 14, "O_O_bonds": 0}, "structure_from_the_learned_potentials": {"cell_angstrom": [10.5, 10.5, 30.0], "elements": "O O Si O O O O Si O O O Si O O O Si O Si Si O O O O O O O Si O Si Si O O O Si O O Si O Si O Si O O O O Si O O Si O Si O O O O Si O O Si O O Si Si O O Si Si O Si Si O O O O Hf O O O O O O O O O Hf Hf O Hf Hf O O Hf O Hf O O O Hf O Hf Hf O O O O O O Hf Hf O O O Hf Hf O O Hf O Hf O O Hf O O O Hf O O O O Hf Hf O Hf O O O Hf O O O O Hf Hf O O O O B O O Sc O O Sc O O B O O Sc O Sc O B B O B O Sc Sc O B O", "tags": "100010011000011001001011001001101010111110011001111100111000010011110011221211122212221211122112112121212221221112121211222212211112221121112121111111111111111111111111111111", "positions_angstrom": [[6.437, 9.017, 10.067], [10.329, 9.98, 5.627], [3.38, 1.358, 6.33], [6.757, 5.049, 8.524], [0.615, 9.242, 10.16], [6.169, 8.656, 5.826], [4.841, 9.188, 8.009], [3.37, 0.483, 11.41], [2.598, 5.988, 13.379], [3.032, 5.545, 5.402], [8.821, 7.913, 5.703], [7.364, 7.682, 6.37], [7.902, 3.769, 6.555], [8.668, 7.572, 10.359], [3.48, 1.875, 10.596], [0.332, 0.782, 6.445], [10.494, 8.426, 7.735], [4.358, 2.044, 9.242], [10.331, 9.633, 8.824], [9.469, 2.91, 8.551], [9.05, 5.021, 10.541], [4.723, 3.605, 9.151], [2.027, 8.179, 12.125], [5.588, 0.95, 9.326], [10.488, 4.592, 6.847], [1.016, 7.548, 5.436], [10.004, 3.833, 9.912], [3.54, 8.05, 6.064], [9.413, 3.357, 6.99], [3.17, 7.451, 13.003], [1.527, 10.2, 15.106], [0.295, 0.471, 8.049], [10.383, 3.025, 11.305], [10.304, 8.426, 6.105], [4.615, 7.42, 12.245], [1.853, 0.997, 6.009], [0.992, 9.373, 11.731], [6.698, 3.59, 10.88], [10.093, 2.811, 12.916], [4.232, 0.537, 12.773], [0.737, 1.092, 15.043], [9.912, 2.078, 6.123], [6.963, 6.157, 6.066], [7.352, 4.645, 14.54], [0.83, 4.589, 9.323], [3.625, 4.202, 6.168], [1.872, 6.428, 7.567], [1.852, 0.239, 11.809], [7.817, 8.527, 9.38], [3.94, 9.794, 10.446], [5.925, 4.454, 9.77], [10.229, 9.407, 12.734], [3.558, 1.579, 7.937], [3.666, 2.724, 5.478], [10.142, 4.066, 14.016], [5.205, 9.854, 9.434], [7.705, 2.456, 15.827], [4.324, 0.111, 5.863], [2.386, 6.914, 6.083], [5.187, 4.408, 6.535], [7.48, 7.823, 7.97], [8.724, 6.363, 11.426], [4.714, 9.126, 6.408], [2.556, 3.998, 7.391], [9.668, 6.601, 12.724], [5.584, 6.191, 11.943], [5.902, 5.384, 14.659], [0.582, 1.706, 13.546], [6.7, 4.818, 6.912], [1.29, 4.928, 7.803], [7.198, 6.324, 12.034], [8.75, 9.824, 9.143], [6.347, 5.723, 24.534], [1.097, 8.477, 22.773], [6.635, 3.314, 19.165], [1.088, 5.749, 22.582], [2.266, 8.511, 18.132], [0.895, 1.927, 19.164], [8.211, 4.17, 17.981], [4.601, 8.479, 22.762], [4.599, 0.503, 22.577], [6.347, 0.473, 24.529], [3.334, 6.855, 16.939], [2.844, 5.724, 24.528], [9.849, 9.597, 23.071], [8.095, 1.76, 24.166], [2.819, 4.634, 20.958], [8.096, 7.008, 24.164], [0.943, 9.423, 19.791], [6.115, 1.679, 20.289], [10.469, 3.405, 16.92], [4.597, 1.761, 24.16], [4.595, 3.227, 22.771], [4.448, 0.482, 20.408], [6.254, 4.432, 20.859], [9.846, 8.161, 24.598], [10.257, 8.991, 17.866], [9.992, 3.471, 18.994], [6.344, 8.164, 24.586], [4.622, 5.524, 20.445], [4.596, 7.014, 24.155], [8.128, 7.175, 18.926], [6.344, 2.914, 24.595], [4.939, 4.511, 18.648], [1.092, 3.224, 22.771], [9.844, 5.72, 24.534], [8.103, 8.474, 22.773], [2.427, 8.694, 15.877], [9.842, 4.343, 23.064], [9.843, 2.912, 24.591], [6.414, 9.716, 20.929], [10.208, 4.358, 20.815], [6.65, 8.432, 19.284], [2.843, 4.345, 23.064], [0.908, 7.496, 15.12], [2.85, 8.163, 24.585], [3.629, 4.838, 17.143], [9.85, 0.471, 24.543], [9.791, 6.995, 18.014], [4.241, 9.672, 16.405], [2.844, 2.913, 24.591], [2.85, 9.596, 23.06], [8.102, 0.498, 22.586], [4.598, 5.748, 22.578], [7.871, 10.122, 18.744], [1.095, 1.76, 24.163], [2.851, 0.472, 24.528], [2.33, 3.289, 17.885], [5.352, 5.015, 13.114], [8.498, 2.356, 19.729], [8.801, 4.221, 15.986], [6.347, 4.345, 23.065], [8.093, 3.22, 22.771], [1.094, 7.01, 24.162], [3.277, 1.803, 19.524], [1.643, 2.092, 15.914], [8.094, 5.748, 22.582], [1.171, 5.72, 20.492], [8.256, 9.024, 15.174], [2.716, 9.771, 20.781], [1.092, 0.502, 22.582], [9.812, 10.038, 20.782], [6.353, 9.596, 23.06], [8.001, 0.574, 20.491], [5.188, 5.709, 10.477], [4.87, 9.866, 18.777], [6.067, 6.941, 14.85], [6.865, 0.388, 16.195], [1.378, 3.291, 16.58], [9.361, 6.135, 16.237], [2.866, 6.34, 19.162], [8.762, 10.001, 16.91], [0.47, 7.566, 20.061], [9.721, 0.762, 15.599], [6.895, 3.42, 12.786], [3.598, 8.29, 14.343], [6.036, 8.514, 17.315], [5.472, 0.643, 13.287], [6.068, 2.22, 17.568], [0.344, 5.382, 18.623], [7.878, 0.785, 14.389], [6.042, 1.85, 13.595], [1.05, 5.568, 14.425], [1.912, 4.512, 15.961], [6.807, 1.728, 16.578], [4.989, 9.426, 17.501], [5.308, 7.264, 20.046], [2.835, 7.28, 18.172], [6.268, 10.07, 13.612], [9.716, 8.105, 14.082], [5.948, 8.815, 15.195], [4.935, 4.67, 15.731], [2.188, 2.293, 18.895], [8.564, 2.246, 13.036]]}, "structure_after_r2SCAN": {"cell_angstrom": [10.5, 10.5, 30.0], "elements": "O O Si O O O O Si O O O Si O O O Si O Si Si O O O O O O O Si O Si Si O O O Si O O Si O Si O Si O O O O Si O O Si O Si O O O O Si O O Si O O Si Si O O Si Si O Si Si O O O O Hf O O O O O O O O O Hf Hf O Hf Hf O O Hf O Hf O O O Hf O Hf Hf O O O O O O Hf Hf O O O Hf Hf O O Hf O Hf O O Hf O O O Hf O O O O Hf Hf O Hf O O O Hf O O O O Hf Hf O O O O B O O Sc O O Sc O O B O O Sc O Sc O B B O B O Sc Sc O B O", "tags": "100010011000011001001011001001101010111110011001111100111000010011110011221211122212221211122112112121212221221112121211222212211112221121112121111111111111111111111111111111", "positions_angstrom": [[6.43, 9.021, 10.069], [10.329, 9.98, 5.627], [3.38, 1.358, 6.33], [6.757, 5.049, 8.524], [0.604, 9.181, 10.133], [6.169, 8.656, 5.826], [4.841, 9.188, 8.009], [3.289, 0.468, 11.367], [2.543, 5.925, 13.233], [3.032, 5.545, 5.402], [8.821, 7.913, 5.703], [7.364, 7.682, 6.37], [7.902, 3.769, 6.555], [8.664, 7.566, 10.339], [3.458, 1.874, 10.586], [0.332, 0.782, 6.445], [10.494, 8.426, 7.735], [4.352, 2.045, 9.243], [10.331, 9.633, 8.824], [9.469, 2.91, 8.551], [9.034, 5.006, 10.512], [4.723, 3.605, 9.151], [1.963, 8.179, 12.106], [5.579, 0.948, 9.342], [10.488, 4.592, 6.847], [1.016, 7.548, 5.436], [9.999, 3.833, 9.879], [3.54, 8.05, 6.064], [9.413, 3.357, 6.99], [3.116, 7.398, 12.909], [1.386, 10.089, 14.921], [0.295, 0.471, 8.049], [10.377, 2.992, 11.238], [10.304, 8.426, 6.105], [4.565, 7.422, 12.158], [1.853, 0.997, 6.009], [0.926, 9.359, 11.704], [6.701, 3.603, 10.831], [10.009, 2.745, 12.813], [4.097, 0.476, 12.762], [0.613, 0.991, 14.928], [9.912, 2.078, 6.123], [6.963, 6.157, 6.066], [7.213, 4.592, 14.432], [0.83, 4.601, 9.322], [3.625, 4.202, 6.168], [1.872, 6.428, 7.567], [1.76, 0.242, 11.731], [7.811, 8.536, 9.375], [3.899, 9.792, 10.411], [5.913, 4.469, 9.746], [10.136, 9.38, 12.67], [3.558, 1.579, 7.937], [3.666, 2.724, 5.478], [10.002, 4.008, 13.884], [5.192, 9.852, 9.435], [7.611, 2.378, 15.619], [4.324, 0.111, 5.863], [2.386, 6.914, 6.083], [5.187, 4.408, 6.535], [7.48, 7.823, 7.97], [8.7, 6.342, 11.386], [4.714, 9.126, 6.408], [2.556, 3.998, 7.391], [9.67, 6.54, 12.678], [5.559, 6.211, 11.865], [5.765, 5.333, 14.527], [0.501, 1.661, 13.457], [6.7, 4.818, 6.912], [1.29, 4.928, 7.803], [7.172, 6.345, 11.992], [8.748, 9.832, 9.143], [6.12, 5.592, 24.309], [0.87, 8.346, 22.548], [6.446, 3.197, 18.949], [0.861, 5.619, 22.357], [2.12, 8.431, 17.961], [0.708, 1.744, 18.938], [8.044, 4.08, 17.803], [4.373, 8.348, 22.536], [4.372, 0.373, 22.351], [6.12, 0.342, 24.304], [3.219, 6.784, 16.774], [2.617, 5.594, 24.303], [9.622, 9.466, 22.846], [7.868, 1.629, 23.941], [2.593, 4.505, 20.732], [7.868, 6.878, 23.938], [0.735, 9.367, 19.583], [5.917, 1.562, 20.063], [10.314, 3.312, 16.736], [4.37, 1.631, 23.935], [4.368, 3.097, 22.546], [4.246, 0.366, 20.202], [6.039, 4.304, 20.642], [9.619, 8.031, 24.373], [10.106, 8.945, 17.672], [9.808, 3.34, 18.804], [6.117, 8.034, 24.36], [4.406, 5.383, 20.229], [4.369, 6.883, 23.93], [7.955, 7.099, 18.686], [6.117, 2.783, 24.37], [4.735, 4.371, 18.44], [0.865, 3.094, 22.545], [9.616, 5.589, 24.309], [7.875, 8.343, 22.548], [2.311, 8.629, 15.754], [9.615, 4.213, 22.838], [9.616, 2.781, 24.366], [6.2, 9.582, 20.712], [10.003, 4.233, 20.604], [6.444, 8.31, 19.068], [2.616, 4.214, 22.838], [0.843, 7.391, 15.002], [2.623, 8.033, 24.36], [3.445, 4.761, 16.951], [9.623, 0.341, 24.317], [9.653, 6.937, 17.852], [4.088, 9.684, 16.223], [2.617, 2.782, 24.365], [2.622, 9.466, 22.834], [7.875, 0.367, 22.36], [4.37, 5.618, 22.353], [7.665, 9.999, 18.547], [0.868, 1.63, 23.937], [2.624, 0.342, 24.302], [2.107, 3.235, 17.754], [5.274, 4.986, 12.964], [8.311, 2.212, 19.488], [8.673, 4.173, 15.842], [6.119, 4.215, 22.84], [7.866, 3.09, 22.546], [0.866, 6.88, 23.937], [3.091, 1.675, 19.295], [1.511, 1.951, 15.849], [7.867, 5.618, 22.356], [0.963, 5.621, 20.283], [8.113, 8.933, 15.015], [2.521, 9.663, 20.57], [0.865, 0.371, 22.356], [9.59, 9.909, 20.572], [6.126, 9.466, 22.835], [7.783, 0.458, 20.282], [5.182, 5.752, 10.392], [4.696, 9.763, 18.585], [5.961, 6.878, 14.715], [6.729, 0.321, 15.965], [1.227, 3.192, 16.438], [9.242, 6.093, 16.057], [2.664, 6.232, 18.962], [8.566, 9.914, 16.739], [0.295, 7.481, 19.82], [9.59, 0.653, 15.441], [6.831, 3.369, 12.718], [3.543, 8.195, 14.27], [5.86, 8.448, 17.096], [5.377, 0.575, 13.164], [5.918, 2.154, 17.315], [0.13, 5.272, 18.435], [7.801, 0.683, 14.184], [5.966, 1.774, 13.442], [0.942, 5.506, 14.21], [1.768, 4.385, 15.761], [6.679, 1.663, 16.339], [4.832, 9.378, 17.299], [5.107, 7.112, 19.783], [2.687, 7.198, 17.998], [6.184, 9.993, 13.413], [9.645, 8.056, 14.027], [5.775, 8.759, 14.999], [4.772, 4.607, 15.558], [1.991, 2.17, 18.694], [8.491, 2.157, 12.876]]}, "run_times": ["melt and quench of 2 cells with the learned potential PET-MAD, 64 runs (174 atoms): 3,039 to 5,379 s each on 4 vCPUs (AMD EPYC).", "r²SCAN relaxation, 127 runs (174 atoms): 98 to 826 s each on 16 vCPUs (AMD EPYC, Intel Xeon).", "HSE06 single point, 4 runs (174 atoms): 584 to 919 s each on 16 vCPUs (AMD EPYC, Intel Xeon)."]}